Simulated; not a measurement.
{"formula": "Ta4AuZnC2", "space_group": "P-6m2", "property": "plasma frequency and Fermi velocity", "method": {"name": "r²SCAN", "program": "The DFT code and BoltzTraP2 26.3.1", "known_error": "In our tests on 28 metals, its plasma frequencies missed the measured ones by 13% in the median and were mostly too high, most of all in the magnets Fe and FeSn, at 1.7 and 2.6 times the measured."}, "notes": ["BoltzTraP2 interpolated the bands from 340 irreducible k-points. The sums over the Fermi surface are at 300 K, without spin–orbit coupling. The plasma frequency is Drude's, unscreened. All electrons are taken to have one mean free path λ, which isn't calculated. Correlations that make electrons heavier are left out."], "values": {"plasma_frequency_eV": 3.79, "rms_fermi_velocity_1e5_m_per_s": 4.07, "resistivity_times_mean_free_path_1e-16_ohm_m2": 15.3, "lowest_plasma_frequency_eV": 3.62, "highest_plasma_frequency_eV": 3.86, "resistivity_times_mean_free_path_along_best_axis_1e-16_ohm_m2": 14.5, "resistivity_times_mean_free_path_along_worst_axis_1e-16_ohm_m2": 17.2}, "structure": {"cell": {"a": 3.124, "c": 13.7}, "sites": [["Ta", "2g", 0, 0, 0.3406], ["Ta", "2h", "1/3", "2/3", 0.1644], ["Au", "1a", 0, 0, 0], ["Zn", "1d", "1/3", "2/3", 0.5], ["C", "2i", "2/3", "1/3", 0.2527]], "relaxed_in": "r²SCAN", "starting_structure": "a calculated one from the Open Quantum Materials Database"}, "ground_state": {"method": "r²SCAN", "program": "dft", "energy_above_hull_meV_per_atom": 114, "magnetic_order": "none"}, "notes_on_the_results": {"notes": ["The plasma frequency is 3.86 eV in the ab plane and 3.62 along c, with a root mean square of 3.79. On their own k-mesh, these sums have 0.48 states per eV and atom at the Fermi level.", "The resistivity times λ is 14.5 × 10⁻¹⁶ Ω m² in the ab plane and 17.2 along c, with a harmonic mean of 15.3."]}, "run_times": {"this_property": ["r²SCAN single point with band energies, 2 runs (8 atoms, 507 k-points): 11 s (bands at 81 k-points) and 16 s (bands at 144 k-points) on 4 vCPUs (AMD EPYC).", "r²SCAN single point with band energies, 3 runs (8 atoms, 507 k-points): from 15 s (bands at 340 k-points) to 39 s (bands at 320 k-points) on 16 vCPUs (Intel Xeon), summing to 80 s.", "BoltzTraP2, band interpolation and Boltzmann transport, 3 runs (8 atoms, 5 bands): from 4 s (81 irreducible k-points) to 5 s (340 irreducible k-points) on 4 vCPUs (AMD EPYC), summing to 13 s.", "Together these used 24 vCPU-minutes."]}}